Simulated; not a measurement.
{"formula": "CaNbSi2O7", "space_group": "C2", "property": "lattice thermal conductivity", "of": {"temperature_K": 300}, "method": {"name": "the phonons' Boltzmann equation with three-phonon, four-phonon and isotope scattering but none by spins, and wave-like tunnelling between branches, on forces from r²SCAN", "program": "The DFT code, phono3py 4.13 and FourPhonon 1.3, with our own scripts for the force constants", "known_error": "In our test of r²SCAN near 300 K on 44 crystals that are bonded in three dimensions, it lay typically 13% above single crystals' measured values and 50% above polycrystals', and one in ten was off by a factor of 2. None of those was a metal or a magnet, or held hydrogen."}, "notes": ["The crystal is taken as perfectly ordered, and any mixing of its elements on one kind of site, as in a solid solution, would usually lower the conductivity, and greatly if their masses differ widely.", "The conductivity is a mean over directions, for the perfect lattice as it is at 0 K, whether or not that survives to this temperature.", "The force constants were fitted to the forces in 142 randomly displaced supercells, with Born charges found by perturbation theory with PBEsol+U, on the crystal as relaxed in that, with a U of 3.5 eV on Nb.", "The forces are those of the ferromagnetic state that was calculated, at 0 K. Heat that the spins carry is left out, and so is their scattering of phonons. That scattering would lower the lattice's part, above all where the spins are disordered. In our test at 300 K, MnF₂, MnO and MnTe, and NiO and Fe₂O₃ with a U, came out at 0.7 to 1.4 times their measured conductivities, but Cr₂O₃ at 3.4 times.", "The strongest bonds set the cubic forces' share, which says little of a loosely held atom.", "The carriers' medians are weighted by the heat that each mode carries, and that of the free path needn't be the product of the other two. These medians follow whichever modes still carry the heat, so more scattering can raise them.", "Branches are counted from the lowest at each wavevector.", "The phonons' mesh has 770 wavevectors, and a listed mode's share of the heat is that of all its equivalent wavevectors together. The modes nearest Γ also stand for the longer waves that the mesh misses, so their shares, and those of the lowest frequencies, depend on the mesh.", "Tunnelling between branches is in the conductivity, and is left out of the shares of the heat and of the medians.", "An element's sites are numbered in the order in which the structure lists them.", "The heat capacity and the diffusivity too are the vibrations' alone.", "Wavevectors q are in the reciprocal axes of the conventional cell.", "The remaining notes are on the crystal's structure and ground state.", "r²SCAN can choose the wrong magnetic order, or give one to a crystal that really has none."], "caution": "The crystal's structure or ground state is in some doubt; see the notes after the results.", "structure": {"cell": {"a": 6.786, "b": 8.62, "c": 4.635, "beta": 100.37}, "sites": [["Ca", "2a", 0, 0, 0], ["Nb", "2a", 0, 0.6116, 0], ["Si", "4c", 0.2139, 0.2865, 0.4191], ["O", "2b", 0, 0.2257, 0.5], ["O", "4c", 0.126, 0.7954, 0.2796], ["O", "4c", 0.189, 0.4469, 0.2357], ["O", "4c", 0.2271, 0.6457, 0.7896]], "relaxed_in": "r²SCAN", "starting_structure": "a calculated one from the Open Quantum Materials Database"}, "values": {"conductivity_W_per_m_K": 4.0, "conductivity_by_axis_W_per_m_K": {"a": 4.2, "b": 3.1, "c": 4.7}, "isotopically_pure_conductivity_W_per_m_K": 4.0, "conductivity_in_100_nm_grains_W_per_m_K": 3.2, "conductivity_by_axis_within_one_100_nm_grain_W_per_m_K": {"a": 3.5, "b": 2.4, "c": 3.6}, "frequency_below_which_heat_is_carried_in_100_nm_grains_cm-1": {"50%": 110, "90%": 365}, "percent_of_heat_by_the_lowest_three_branches_in_100_nm_grains": 57, "lattice_thermal_diffusivity_mm2_per_s": 1.7, "isochoric_heat_capacity_MJ_per_m3_K": 2.31, "heat_carriers": {"median_free_path_nm": 14, "median_speed_km_per_s": 3.3, "median_lifetime_ps": 3.4, "percent_of_heat_capacity_that_carries_half_the_heat": 1.1}, "frequency_below_which_heat_is_carried_cm-1": {"50%": 81, "90%": 326}, "percent_of_heat_by_frequency_cm-1": {"0 to 50": 28, "50 to 100": 30, "100 to 150": 14, "150 to 200": 7, "200 to 250": 6, "250 to 300": 3, "300 to 350": 4, "350 to 400": 2, "400 to 450": 1, "450 to 500": 2, "over 500": 4}, "percent_of_heat_by_branch": {"1": 26, "2": 21, "3": 19, "4": 6, "5": 3, "6": 1, "7 to 33": 23}, "modes_that_carry_the_most_heat": [{"branch": 3, "at": "q = (0, 0, 1/11)", "equivalent_wavevectors": 2, "frequency_cm-1": 48, "speed_km_per_s": 7.2, "lifetime_ps": 27, "percent_of_heat": 5.0}, {"branch": 3, "at": "q = (0, 1/5, 0)", "equivalent_wavevectors": 2, "frequency_cm-1": 54, "speed_km_per_s": 6.8, "lifetime_ps": 15, "percent_of_heat": 3.2}, {"branch": 1, "at": "q = (1/7, 1/5, 0)", "equivalent_wavevectors": 4, "frequency_cm-1": 37, "speed_km_per_s": 3.9, "lifetime_ps": 25, "percent_of_heat": 2.8}, {"branch": 1, "at": "q = (0, 1/5, 1/11)", "equivalent_wavevectors": 4, "frequency_cm-1": 29, "speed_km_per_s": 3.2, "lifetime_ps": 34, "percent_of_heat": 2.5}, {"branch": 2, "at": "q = (1/7, 0, −1/11)", "equivalent_wavevectors": 2, "frequency_cm-1": 36, "speed_km_per_s": 4.0, "lifetime_ps": 39, "percent_of_heat": 2.4}, {"branch": 3, "at": "q = (1/7, 0, 0)", "equivalent_wavevectors": 2, "frequency_cm-1": 62, "speed_km_per_s": 8.5, "lifetime_ps": 5.6, "percent_of_heat": 1.6}, {"branch": 1, "at": "q = (0, 1/5, 2/11)", "equivalent_wavevectors": 4, "frequency_cm-1": 49, "speed_km_per_s": 4.0, "lifetime_ps": 18, "percent_of_heat": 1.6}, {"branch": 2, "at": "q = (0, 1/5, 1/11)", "equivalent_wavevectors": 4, "frequency_cm-1": 43, "speed_km_per_s": 4.6, "lifetime_ps": 9.9, "percent_of_heat": 1.5}], "heat_capacity_weighted_anharmonic_linewidth_percent_of_frequency": 2.5, "cubic_forces_at_classical_thermal_displacements_percent_of_harmonic": 14, "four_phonon_percent_of_heat_carrying_phonons_scattering": 14, "tunnelling_percent_of_conductivity": 10}, "ground_state": {"method": "r²SCAN", "program": "dft", "energy_above_hull_meV_per_atom": 44, "magnetic_order": "ferromagnetic", "kind_of_order_is_decided_in_this_method": false}, "notes_on_the_results": {"notes": ["The conductivity would be 17% higher without four-phonon scattering, and unchanged in the relaxation-time approximation.", "Our own correction for the longest sound waves, which phono3py's mesh samples poorly, gives 12% of the conductivity.", "The grains' walls are taken to scatter every phonon. The conductivity in grains includes 0.41 W/(m K) of tunnelling, which was calculated again with the walls' scattering added to the modes' widths. The values by axis within one grain include tunnelling.", "Tunnelling isn't calculated again for the mean values without four-phonon scattering and with one isotope of each element, but is held at 0.41 W/(m K).", "By the fitted force constants, the lowest optical mode at Γ is 100 cm⁻¹, moving the atoms mostly along c, with 79% of its kinetic energy on Ca and 11% on Nb; and the lowest mode of the waves that double the cell, at q = (1/2, 1/2, 0), is 71 cm⁻¹, with 36% of its kinetic energy on O (13% on O2 and 12% on O4), 36% on Nb, 14% on Ca and 14% on Si. A mode can be low because its atoms are heavy, so these shares needn't show which atom is held most loosely.", "A separate calculation of its harmonic spectrum, by frozen waves, found no imaginary mode at its own wavevectors.", "The remaining notes are on the crystal's structure and ground state.", "The magnetic order is undecided, since the lowest states are too close to rank with confidence.", "The gap depends on the order: in r²SCAN and on the same k-points, another state, with opposed spins and no net moment, has a gap that is 0.15 eV wider.", "Without a U, the gap in r²SCAN of a compound with moments on an open d shell can be several times too narrow."]}, "run_times": {"this_property": ["Drawing of randomly displaced supercells: 2 s on 4 vCPUs (Intel Xeon).", "r²SCAN single point, 146 runs (spin-polarised): from 6 s (33 atoms, 12 k-points) to 1.8 min (55 atoms, 36 k-points) on 16 vCPUs, summing to 45 min.", "PBEsol+U single point, 5 runs (11 atoms, spin-polarised): from 9 s (48 k-points, light settings) to 49 s (324 k-points) on 4 vCPUs (Intel Xeon), summing to 97 s.", "PBEsol+U search for the lowest filling of the orbitals, 2 runs (11 atoms, 24 k-points, spin-polarised, light settings): 11 to 44 s each on 4 vCPUs (Intel Xeon).", "PBEsol+U relaxation (11 atoms, 75 k-points, spin-polarised, 6 steps): 30 s on 4 vCPUs (Intel Xeon).", "PBEsol+U single point with band energies, 3 runs (11 atoms, 324 k-points, spin-polarised): from 10 s (bands at 115 k-points) to 18 s (bands at 32 k-points) on 16 vCPUs, summing to 42 s.", "PBEsol+U DFPT permittivity and Born charges with their ground state (11 atoms, 120 k-points, further k-points of its own for the field's response, spin-polarised): 33 s on 16 vCPUs (Intel Xeon).", "phono3py and FourPhonon, phonon Boltzmann transport with three-phonon scattering and randomly sampled four-phonon processes, after a fit of force constants to given forces (11 atoms, 770 three-phonon q-points): 6.1 min on 16 vCPUs (AMD EPYC).", "Together these used 14 vCPU-hours."]}}